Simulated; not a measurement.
{"material": "CaSi on InAlAs₂(001)", "family": "semiconductors under one contact", "design": {"semiconductor": "InAlAs2", "face": "(001)", "contact": "CaSi"}, "name": "CaSi on InAlAs₂(001)", "semiconductor": "InAlAs2", "semiconductor_face": "(001)", "contact": "CaSi", "contact_structure": "CrB type", "contact_space_group": "Cmcm", "spin": "none, so any magnetic order is left out", "terminating_element": null, "segregated_element": null, "method": "Periodic cells of alternating semiconductor and contact, each with two interfaces and its own orientation of the contact, which takes the strain. The learned potential PET-MAD chose each cell's endings and arrangement. Our DFT code then relaxed all but the semiconductor's middle in r²SCAN (PAW, 480 eV). A barrier joins r²SCAN's Fermi level to the bulk's HSE06 band edges through the electrostatic potential in that middle, with spin–orbit coupling in the valence edge. It and the interface energy are means of the cell's two interfaces. The interface energy is against the bulk semiconductor and the strained contact, whose strain energy is the learned potential's, at the chemical potentials given, which are in the middle of any range that is left free, and against the pure element for any added atoms. That with no reservoir has each cell at the potentials that favour it least, of those that the two crystals allow with the difference between the two mixed elements held as given. A relaxation has settled once its forces are under 0.12 eV/Å and the next step promises under 0.03 eV, or once they are under 0.35 eV/Å and two steps have gained under 0.03 eV.", "check_against_measurements": {"summary": "The calculated electron barriers were compared with 84 published values, for cleanly laid metals and a few silicides on 16 semiconductors, and their difference between two semiconductors under one contact was 0.42 eV off (root mean square), or 0.38 eV without two partly finished cases. Diamond, SiC, GaN and ZnO were then set aside, as their barriers had been 0.6 to 1.2 eV off in separate checks of changing the contact, and on the other eleven it was 0.30 eV off, against 0.58 eV for predicting none, with barriers that were 0.16 eV too low on average, and nearly 0.4 eV on ZnS, ZnTe and CdTe. The difference between two contacts on one III–V crystal was worse than predicting none, and so was that between two nitrides or other such compounds on Si or Ge. On Ge, counting a later comparison, six of the seven contacts that were calculated under 0.35 eV measure 0.49 to 0.60. The ordered alloys, InAs, GaSb, AlSb, AlP, BP, BAs, BeTe, CdSe, the polar faces of CdS, compound contacts on any of these but Si and Ge, hole barriers, interface energies and the effect of changing the face are unchecked.", "properties": {"electron barrier": {"bar": "missed, with an error in a change of 0.42 eV, against a bar of 0.40 and 1.50 for predicting no change, once two partly finished cases are counted", "least_change_taken_as_resolved": "0.45 eV"}}, "failed": {"a barrier's change between two contacts on one III–V crystal": "an error in a change of 0.22 eV, against a bar of 0.40 and 0.17 for predicting no change", "a barrier's change between two nitrides or other such compounds on Si or Ge": "an error in a change of 0.36 eV, against a bar of 0.40 and 0.26 for predicting no change"}}, "notes": ["arsenic's chemical potential is against its layers as r²SCAN relaxed them, which lie much further apart than in grey arsenic", "every interface is clean and at 0 K; the search lets the outer 3 to 4 Å of each crystal mix, which for a reactive metal can take up most or all of the contact, as that may be only 11 Å thick", "the search is short and can miss the lowest arrangement, and the barriers have no image lowering or band bending", "the k-mesh is shifted to leave out the zone's centre, so states at a band's very edge aren't sampled; a negative barrier means that the Fermi level lies in the band, and its size is rough", "VASP supplied the band edges' small steps from the k-mesh to the true extrema, and the spin–orbit shift", "the two mixed elements' chemical potentials differ as the energies of formation of InAs and AlAs do, or as nearly as the contact allows", "InAlAs₂ is an ordered crystal, which stands for the alloy with equal parts"], "caution": "Some of these results are doubtful; see the notes after them.", "electron_barrier_eV": 0.1, "hole_barrier_eV": 1.26, "hse06_band_gap_eV": 1.36, "interface_energy_J_per_m2": -0.37, "interface_energy_with_no_reservoir_J_per_m2": 0.29, "values_are": "means over the cells", "cells_without_a_result": 0, "barrier_standard_error_eV": 0.12, "barrier_standard_error_is": "from the difference between a cell's two interfaces", "chemical_potentials_against_the_elements_eV": {"In": -0.37, "Al": -0.85, "As": -0.37, "Ca": -0.61, "Si": -0.61}, "cells": [{"contact_face": "(110)", "contact_strains_percent": [1.1, 0.5], "area_angstrom2": 69.1, "formula": "Al16As36Ca26In16Si18", "electron_barrier_eV": 0.26, "hole_barrier_eV": 1.1, "interface_energy_J_per_m2": -0.46, "rough_electron_barriers_at_the_semiconductors_upper_and_lower_faces_from_the_field_in_its_middle_eV": [-0.1, 0.61], "k_mesh": [4, 2, 1], "largest_force_eV_per_angstrom": 0.056, "relaxation_settled": true, "thickest_mixed_layer_angstrom": 3.5, "contact_atoms": 44, "contact_atoms_over_3.6_angstrom_from_the_semiconductors": 29, "structure_from_the_learned_potential": {"lattice_angstrom": [[4.156, 4.156, 0.0], [-8.311, 8.311, 0.0], [-0.862, 3.768, 40.974]], "species": ["Si", "Si", "Si", "Si", "Si", "Si", "Ca", "Ca", "Ca", "As", "Ca", "Ca", "As", "As", "As", "Ca", "Ca", "In", "In", "In", "In", "As", "As", "As", "As", "Al", "Al", "Al", "Al", "As", "As", "As", "As", "In", "In", "In", "In", "As", "As", "As", "As", "Al", "Al", "Al", "Al", "As", "As", "As", "As", "In", "In", "In", "In", "As", "As", "As", "As", "Al", "Al", "Al", "Al", "As", "As", "As", "As", "In", "In", "In", "In", "As", "As", "As", "As", "Al", "Al", "Al", "Al", "Ca", "As", "As", "As", "As", "Ca", "Ca", "Ca", "Ca", "Ca", "Ca", "Si", "Si", "Si", "Si", "Si", "Si", "Ca", "Ca", "Ca", "Ca", "Ca", "Ca", "Si", "Si", "Si", "Si", "Si", "Si", "Ca", "Ca", "Ca", "Ca", "Ca", "Ca"], "cartesian_positions_angstrom": [[2.449, 4.977, -16.921], [-3.015, 10.443, -16.882], [-0.369, 7.625, -16.792], [-5.354, 10.956, -16.504], [-2.71, 8.109, -16.231], [0.121, 5.29, -16.235], [-2.038, 3.185, -15.042], [-4.782, 5.894, -14.964], [-8.02, 8.344, -14.469], [-6.009, 10.393, -14.338], [-3.836, 8.688, -13.115], [0.641, 4.189, -13.006], [-1.95, 6.076, -12.888], [-6.122, 6.729, -12.54], [-1.387, 1.996, -12.494], [-3.738, 3.865, -11.754], [-7.846, 8.352, -10.908], [2.029, 2.568, -10.303], [-2.271, 6.754, -10.327], [-2.098, 9.642, -10.143], [2.014, 5.481, -9.946], [-0.126, 6.312, -8.715], [-4.158, 10.453, -8.63], [-4.203, 6.21, -8.634], [0.02, 2.045, -8.55], [0.027, 8.322, -7.246], [-4.178, 8.34, -7.298], [0.042, 0.005, -7.171], [-0.035, 4.195, -7.307], [-2.086, 8.309, -5.934], [-6.191, 8.31, -5.875], [2.053, 4.161, -5.925], [-2.068, 4.154, -5.903], [-2.078, 6.233, -4.298], [-6.233, 6.233, -4.298], [2.078, 2.078, -4.298], [2.078, 6.233, -4.298], [0.0, 6.233, -2.695], [-4.156, 6.233, -2.695], [-4.156, 10.389, -2.695], [0.0, 2.078, -2.695], [0.0, 8.311, -1.348], [-4.156, 8.311, -1.348], [0.0, 0.0, -1.348], [0.0, 4.156, -1.348], [-2.078, 8.311, 0.0], [-6.233, 8.311, 0.0], [2.078, 4.156, 0.0], [-2.078, 4.156, 0.0], [-2.078, 6.233, 1.603], [-6.233, 6.233, 1.603], [2.078, 2.078, 1.603], [2.078, 6.233, 1.603], [0.0, 6.233, 3.206], [-4.156, 6.233, 3.206], [-4.156, 10.389, 3.206], [0.0, 2.078, 3.206], [0.0, 8.311, 4.554], [-4.156, 8.311, 4.554], [0.0, 0.0, 4.554], [0.0, 4.156, 4.554], [-2.07, 8.279, 5.913], [-6.228, 8.254, 5.91], [2.07, 4.216, 5.896], [-2.085, 4.185, 5.958], [2.014, 2.086, 7.376], [-6.214, 6.176, 7.515], [2.02, 6.262, 7.552], [-1.998, 6.265, 7.577], [0.016, 2.063, 9.039], [-4.286, 10.292, 9.054], [-4.072, 6.21, 9.264], [0.02, 6.245, 9.293], [4.026, 4.143, 10.34], [0.163, 4.04, 10.501], [-3.616, 4.076, 10.771], [-4.599, 8.283, 10.793], [-2.172, 9.806, 10.842], [2.176, 4.045, 11.814], [-6.761, 8.138, 12.143], [-1.64, 3.901, 12.165], [-0.697, 8.707, 12.866], [-2.768, 6.88, 13.144], [-5.006, 10.215, 13.312], [0.407, 5.213, 13.555], [-0.194, 1.536, 13.955], [-5.845, 6.713, 14.605], [-2.981, 4.058, 14.868], [-3.779, 8.865, 15.717], [1.807, 3.359, 15.739], [-0.978, 6.119, 15.929], [-6.143, 9.297, 16.268], [-0.512, 3.726, 16.368], [-3.337, 6.57, 16.388], [-1.269, 8.627, 17.63], [-4.033, 11.409, 17.502], [1.57, 5.818, 17.574], [-4.592, 8.09, 18.717], [1.003, 2.514, 18.71], [-1.79, 5.289, 18.763], [-2.487, 10.167, 19.944], [3.074, 4.597, 19.942], [0.29, 7.377, 19.965], [-2.069, 7.809, 20.532], [-4.832, 10.567, 20.523], [0.721, 5.02, 20.512], [-4.135, 5.742, 21.755], [-6.894, 8.508, 21.767], [-1.344, 2.959, 21.716], [-3.287, 9.349, 22.946], [2.249, 3.802, 22.984], [-0.505, 6.565, 22.966]]}, "structure_relaxed_in_r2scan": {"lattice_angstrom": [[4.156, 4.156, 0.0], [-8.311, 8.311, 0.0], [-0.848, 3.772, 40.961]], "species": ["Si", "Si", "Si", "Si", "Si", "Si", "Ca", "Ca", "Ca", "As", "Ca", "Ca", "As", "As", "As", "Ca", "Ca", "In", "In", "In", "In", "As", "As", "As", "As", "Al", "Al", "Al", "Al", "As", "As", "As", "As", "In", "In", "In", "In", "As", "As", "As", "As", "Al", "Al", "Al", "Al", "As", "As", "As", "As", "In", "In", "In", "In", "As", "As", "As", "As", "Al", "Al", "Al", "Al", "As", "As", "As", "As", "In", "In", "In", "In", "As", "As", "As", "As", "Al", "Al", "Al", "Al", "Ca", "As", "As", "As", "As", "Ca", "Ca", "Ca", "Ca", "Ca", "Ca", "Si", "Si", "Si", "Si", "Si", "Si", "Ca", "Ca", "Ca", "Ca", "Ca", "Ca", "Si", "Si", "Si", "Si", "Si", "Si", "Ca", "Ca", "Ca", "Ca", "Ca", "Ca"], "cartesian_positions_angstrom": [[2.437, 4.982, -16.928], [-3.022, 10.441, -16.901], [-0.384, 7.624, -16.78], [-5.358, 10.959, -16.522], [-2.717, 8.12, -16.244], [0.117, 5.291, -16.249], [-2.018, 3.209, -15.034], [-4.774, 5.938, -14.952], [-8.058, 8.333, -14.442], [-5.996, 10.346, -14.375], [-3.854, 8.674, -13.044], [0.635, 4.123, -12.939], [-1.98, 6.044, -12.874], [-6.14, 6.717, -12.532], [-1.431, 1.976, -12.509], [-3.741, 3.836, -11.763], [-7.858, 8.354, -10.92], [2.039, 2.541, -10.281], [-2.255, 6.744, -10.306], [-2.105, 9.639, -10.121], [2.018, 5.44, -9.914], [-0.126, 6.289, -8.677], [-4.161, 10.446, -8.594], [-4.2, 6.218, -8.622], [0.018, 2.066, -8.524], [0.035, 8.319, -7.253], [-4.17, 8.336, -7.288], [0.055, 0.015, -7.176], [-0.035, 4.181, -7.294], [-2.076, 8.312, -5.922], [-6.185, 8.312, -5.859], [2.058, 4.16, -5.916], [-2.073, 4.158, -5.885], [-2.078, 6.233, -4.298], [-6.233, 6.233, -4.298], [2.078, 2.078, -4.298], [2.078, 6.233, -4.298], [0.0, 6.233, -2.695], [-4.156, 6.233, -2.695], [-4.156, 10.389, -2.695], [0.0, 2.078, -2.695], [0.0, 8.311, -1.348], [-4.156, 8.311, -1.348], [0.0, 0.0, -1.348], [0.0, 4.156, -1.348], [-2.078, 8.311, 0.0], [-6.233, 8.311, 0.0], [2.078, 4.156, 0.0], [-2.078, 4.156, 0.0], [-2.078, 6.233, 1.603], [-6.233, 6.233, 1.603], [2.078, 2.078, 1.603], [2.078, 6.233, 1.603], [0.0, 6.233, 3.206], [-4.156, 6.233, 3.206], [-4.156, 10.389, 3.206], [0.0, 2.078, 3.206], [0.0, 8.311, 4.554], [-4.156, 8.311, 4.554], [0.0, 0.0, 4.554], [0.0, 4.156, 4.554], [-2.073, 8.28, 5.901], [-6.227, 8.259, 5.9], [2.07, 4.218, 5.889], [-2.083, 4.19, 5.95], [2.02, 2.088, 7.374], [-6.224, 6.176, 7.509], [2.027, 6.266, 7.555], [-2.006, 6.272, 7.585], [0.026, 2.069, 9.032], [-4.28, 10.301, 9.037], [-4.105, 6.19, 9.241], [0.025, 6.247, 9.288], [4.04, 4.146, 10.336], [0.177, 4.045, 10.496], [-3.636, 4.076, 10.784], [-4.554, 8.25, 10.785], [-2.184, 9.817, 10.852], [2.192, 4.077, 11.791], [-6.723, 8.165, 12.1], [-1.636, 3.918, 12.12], [-0.7, 8.746, 12.865], [-2.746, 6.885, 13.155], [-5.019, 10.226, 13.3], [0.412, 5.14, 13.567], [-0.212, 1.501, 13.932], [-5.862, 6.7, 14.604], [-3.002, 4.023, 14.855], [-3.808, 8.848, 15.708], [1.81, 3.358, 15.746], [-0.986, 6.09, 15.918], [-6.153, 9.284, 16.275], [-0.524, 3.721, 16.376], [-3.351, 6.543, 16.393], [-1.275, 8.619, 17.603], [-4.039, 11.408, 17.475], [1.577, 5.807, 17.554], [-4.597, 8.084, 18.712], [1.007, 2.512, 18.714], [-1.791, 5.292, 18.77], [-2.486, 10.167, 19.936], [3.07, 4.596, 19.933], [0.29, 7.375, 19.95], [-2.044, 7.832, 20.537], [-4.803, 10.589, 20.532], [0.736, 5.043, 20.522], [-4.126, 5.751, 21.769], [-6.88, 8.512, 21.778], [-1.333, 2.972, 21.709], [-3.283, 9.35, 22.976], [2.251, 3.815, 23.016], [-0.493, 6.565, 22.999]]}}, {"contact_face": "(001)", "contact_strains_percent": [1.6, -6.8], "area_angstrom2": 69.1, "formula": "Al16As37Ca22In16Si15", "electron_barrier_eV": -0.13, "hole_barrier_eV": 1.49, "interface_energy_J_per_m2": -0.48, "k_mesh": [4, 2, 1], "largest_force_eV_per_angstrom": 0.095, "relaxation_settled": true, "thickest_mixed_layer_angstrom": 2.4, "contact_atoms": 37, "contact_atoms_over_3.6_angstrom_from_the_semiconductors": 20, "structure_from_the_learned_potential": {"lattice_angstrom": [[4.156, 4.156, 0.0], [-8.311, 8.311, 0.0], [-4.338, 2.665, 38.854]], "species": ["Si", "Si", "Si", "Ca", "Ca", "Ca", "As", "Ca", "Ca", "Ca", "Ca", "As", "As", "As", "As", "In", "In", "In", "In", "As", "As", "As", "As", "Al", "Al", "Al", "Al", "As", "As", "As", "As", "In", "In", "In", "In", "As", "As", "As", "As", "Al", "Al", "Al", "Al", "As", "As", "As", "As", "In", "In", "In", "In", "As", "As", "As", "As", "Al", "Al", "Al", "Al", "As", "As", "As", "As", "In", "In", "In", "In", "As", "As", "As", "As", "Al", "Al", "Al", "Al", "As", "As", "As", "Ca", "Ca", "As", "Ca", "Ca", "Ca", "Ca", "Si", "Si", "Si", "Si", "Si", "Si", "Ca", "Ca", "Ca", "Si", "Si", "Si", "Ca", "Ca", "Ca", "Si", "Si", "Si", "Ca", "Ca", "Ca"], "cartesian_positions_angstrom": [[0.939, 1.729, -15.796], [0.866, 7.1, -15.764], [-3.165, 8.669, -15.647], [-2.062, 5.841, -15.701], [2.218, 4.492, -15.549], [-5.958, 7.399, -15.579], [-0.777, 8.68, -14.924], [0.026, 2.138, -12.998], [-4.194, 10.087, -12.984], [0.05, 6.54, -12.78], [-4.174, 6.189, -12.486], [2.11, 4.185, -12.22], [-6.327, 8.199, -12.088], [-1.969, 4.289, -11.997], [-2.137, 8.31, -11.735], [2.091, 2.089, -10.348], [-2.009, 2.086, -10.299], [-2.168, 10.419, -10.102], [-2.033, 6.246, -10.052], [0.043, 2.082, -8.695], [0.11, 6.229, -8.616], [-4.255, 10.415, -8.598], [-4.184, 6.232, -8.575], [0.018, 8.308, -7.233], [-4.171, 8.318, -7.237], [-0.015, 0.03, -7.261], [0.032, 4.147, -7.27], [-2.077, 8.309, -5.918], [-6.253, 8.311, -5.916], [2.083, 4.159, -5.91], [-2.046, 4.157, -5.923], [-2.078, 6.233, -4.298], [-6.233, 6.233, -4.298], [2.078, 2.078, -4.298], [2.078, 6.233, -4.298], [0.0, 6.233, -2.695], [-4.156, 6.233, -2.695], [-4.156, 10.389, -2.695], [0.0, 2.078, -2.695], [0.0, 8.311, -1.348], [-4.156, 8.311, -1.348], [0.0, 0.0, -1.348], [0.0, 4.156, -1.348], [-2.078, 8.311, 0.0], [-6.233, 8.311, 0.0], [2.078, 4.156, 0.0], [-2.078, 4.156, 0.0], [-2.078, 6.233, 1.603], [-6.233, 6.233, 1.603], [2.078, 2.078, 1.603], [2.078, 6.233, 1.603], [0.0, 6.233, 3.206], [-4.156, 6.233, 3.206], [-4.156, 10.389, 3.206], [0.0, 2.078, 3.206], [0.0, 8.311, 4.554], [-4.156, 8.311, 4.554], [0.0, 0.0, 4.554], [0.0, 4.156, 4.554], [-2.092, 8.257, 5.936], [-6.228, 8.233, 5.934], [2.084, 4.196, 5.925], [-2.078, 4.232, 5.895], [-6.18, 10.369, 7.411], [-2.061, 2.186, 7.45], [-6.185, 6.14, 7.553], [-2.219, 6.215, 7.6], [-0.012, 6.335, 9.075], [0.044, 2.173, 9.076], [-4.165, 10.33, 9.088], [-4.228, 5.97, 9.328], [0.793, 4.31, 9.99], [-8.232, 8.332, 10.323], [-4.311, 8.189, 10.39], [-0.288, 7.949, 10.912], [2.27, 4.36, 11.848], [-6.345, 8.382, 11.945], [-2.47, 8.101, 11.99], [0.013, 2.503, 12.431], [-4.282, 10.418, 12.623], [-2.865, 3.68, 12.925], [-4.724, 6.094, 12.916], [-1.849, 7.355, 14.8], [1.97, 5.764, 14.91], [-6.293, 8.658, 15.091], [0.664, 2.95, 15.245], [-3.305, 4.659, 15.14], [-3.354, 9.996, 15.299], [0.326, 7.274, 17.014], [0.23, 1.681, 17.195], [-3.864, 8.62, 17.139], [-1.007, 4.46, 17.082], [-5.233, 11.352, 17.104], [-5.185, 5.84, 17.101], [-3.386, 4.408, 19.072], [0.755, 3.048, 19.128], [-3.411, 9.905, 19.138], [-2.068, 7.22, 19.113], [2.069, 5.867, 19.125], [-6.272, 8.59, 19.116], [0.282, 7.214, 21.113], [0.32, 1.767, 21.151], [-3.973, 8.548, 21.094], [-1.029, 4.444, 21.16], [-5.173, 11.366, 21.024], [-5.232, 5.747, 21.146]]}, "structure_relaxed_in_r2scan": {"lattice_angstrom": [[4.156, 4.156, 0.0], [-8.311, 8.311, 0.0], [-4.355, 2.648, 38.825]], "species": ["Si", "Si", "Si", "Ca", "Ca", "Ca", "As", "Ca", "Ca", "Ca", "Ca", "As", "As", "As", "As", "In", "In", "In", "In", "As", "As", "As", "As", "Al", "Al", "Al", "Al", "As", "As", "As", "As", "In", "In", "In", "In", "As", "As", "As", "As", "Al", "Al", "Al", "Al", "As", "As", "As", "As", "In", "In", "In", "In", "As", "As", "As", "As", "Al", "Al", "Al", "Al", "As", "As", "As", "As", "In", "In", "In", "In", "As", "As", "As", "As", "Al", "Al", "Al", "Al", "As", "As", "As", "Ca", "Ca", "As", "Ca", "Ca", "Ca", "Ca", "Si", "Si", "Si", "Si", "Si", "Si", "Ca", "Ca", "Ca", "Si", "Si", "Si", "Ca", "Ca", "Ca", "Si", "Si", "Si", "Ca", "Ca", "Ca"], "cartesian_positions_angstrom": [[0.928, 1.71, -15.764], [0.894, 7.087, -15.717], [-3.176, 8.638, -15.586], [-2.065, 5.832, -15.712], [2.227, 4.48, -15.555], [-5.964, 7.4, -15.599], [-0.758, 8.752, -14.953], [0.011, 2.155, -13.03], [-4.218, 10.051, -13.063], [0.044, 6.584, -12.817], [-4.178, 6.202, -12.547], [2.099, 4.187, -12.216], [-6.346, 8.188, -12.059], [-1.969, 4.288, -11.945], [-2.143, 8.301, -11.7], [2.088, 2.089, -10.365], [-2.014, 2.068, -10.303], [-2.174, 10.43, -10.119], [-2.039, 6.237, -10.055], [0.04, 2.075, -8.667], [0.102, 6.227, -8.588], [-4.254, 10.404, -8.578], [-4.191, 6.225, -8.557], [0.011, 8.305, -7.235], [-4.169, 8.31, -7.243], [-0.014, 0.02, -7.266], [0.025, 4.139, -7.274], [-2.081, 8.308, -5.899], [-6.252, 8.312, -5.9], [2.081, 4.158, -5.896], [-2.052, 4.156, -5.906], [-2.078, 6.233, -4.298], [-6.233, 6.233, -4.298], [2.078, 2.078, -4.298], [2.078, 6.233, -4.298], [0.0, 6.233, -2.695], [-4.156, 6.233, -2.695], [-4.156, 10.389, -2.695], [0.0, 2.078, -2.695], [0.0, 8.311, -1.348], [-4.156, 8.311, -1.348], [0.0, 0.0, -1.348], [0.0, 4.156, -1.348], [-2.078, 8.311, 0.0], [-6.233, 8.311, 0.0], [2.078, 4.156, 0.0], [-2.078, 4.156, 0.0], [-2.078, 6.233, 1.603], [-6.233, 6.233, 1.603], [2.078, 2.078, 1.603], [2.078, 6.233, 1.603], [0.0, 6.233, 3.206], [-4.156, 6.233, 3.206], [-4.156, 10.389, 3.206], [0.0, 2.078, 3.206], [0.0, 8.311, 4.554], [-4.156, 8.311, 4.554], [0.0, 0.0, 4.554], [0.0, 4.156, 4.554], [-2.09, 8.258, 5.916], [-6.227, 8.238, 5.91], [2.082, 4.199, 5.904], [-2.078, 4.223, 5.883], [-6.181, 10.374, 7.422], [-2.06, 2.177, 7.476], [-6.175, 6.142, 7.562], [-2.215, 6.215, 7.613], [-0.014, 6.331, 9.066], [0.052, 2.162, 9.066], [-4.164, 10.334, 9.074], [-4.223, 5.979, 9.313], [0.857, 4.306, 9.947], [-8.258, 8.329, 10.314], [-4.311, 8.191, 10.382], [-0.285, 7.892, 10.957], [2.281, 4.354, 11.835], [-6.348, 8.376, 11.89], [-2.471, 8.11, 11.97], [-0.015, 2.539, 12.42], [-4.307, 10.42, 12.651], [-2.812, 3.758, 12.887], [-4.744, 6.101, 12.937], [-1.885, 7.363, 14.824], [1.972, 5.757, 14.904], [-6.291, 8.648, 15.104], [0.662, 2.925, 15.207], [-3.298, 4.666, 15.131], [-3.4, 9.953, 15.267], [0.303, 7.282, 17.016], [0.243, 1.686, 17.188], [-3.88, 8.634, 17.156], [-1.011, 4.458, 17.068], [-5.243, 11.357, 17.101], [-5.195, 5.841, 17.085], [-3.398, 4.411, 19.06], [0.757, 3.062, 19.119], [-3.414, 9.92, 19.135], [-2.076, 7.226, 19.094], [2.075, 5.884, 19.112], [-6.265, 8.616, 19.128], [0.279, 7.208, 21.085], [0.301, 1.788, 21.151], [-3.94, 8.554, 21.098], [-1.037, 4.446, 21.148], [-5.17, 11.388, 21.013], [-5.234, 5.744, 21.134]]}}, {"contact_face": "(021)", "contact_strains_percent": [-0.7, -3.6], "area_angstrom2": 86.3, "formula": "Al20As46Ca30In20Si24", "electron_barrier_eV": 0.16, "hole_barrier_eV": 1.2, "interface_energy_J_per_m2": -0.17, "k_mesh": [4, 4, 1], "largest_force_eV_per_angstrom": 0.066, "relaxation_settled": true, "thickest_mixed_layer_angstrom": 4.0, "contact_atoms": 54, "contact_atoms_over_3.6_angstrom_from_the_semiconductors": 30, "structure_from_the_learned_potential": {"lattice_angstrom": [[4.156, 8.311, 0.0], [-8.311, 4.156, 0.0], [-2.966, 3.372, 40.344]], "species": ["Ca", "Ca", "Ca", "Si", "Si", "Si", "Si", "Si", "Si", "As", "Ca", "Ca", "Ca", "Ca", "Ca", "As", "As", "As", "As", "In", "In", "In", "In", "In", "Ca", "As", "As", "As", "As", "As", "Al", "Al", "Al", "Al", "Al", "As", "As", "As", "As", "As", "In", "In", "In", "In", "In", "As", "As", "As", "As", "As", "Al", "Al", "Al", "Al", "Al", "As", "As", "As", "As", "As", "In", "In", "In", "In", "In", "As", "As", "As", "As", "As", "Al", "Al", "Al", "Al", "Al", "As", "As", "As", "As", "As", "In", "In", "In", "In", "In", "As", "As", "As", "As", "As", "Al", "Al", "Al", "Al", "Al", "As", "As", "As", "As", "Ca", "As", "Ca", "Ca", "Ca", "Ca", "Ca", "As", "Si", "Si", "Si", "Si", "Si", "Si", "Ca", "Ca", "Ca", "Ca", "Ca", "Ca", "Si", "Si", "Si", "Si", "Si", "Si", "Ca", "Ca", "Ca", "Ca", "Ca", "Ca", "Si", "Si", "Si", "Si", "Si", "Si", "Ca", "Ca", "Ca"], "cartesian_positions_angstrom": [[-3.053, 1.87, -16.728], [-3.12, 8.685, -16.531], [1.134, 3.229, -16.501], [-1.546, 4.169, -15.57], [-5.726, 2.677, -15.54], [2.57, 5.882, -15.562], [-2.258, 6.308, -15.035], [1.916, 8.059, -14.98], [-6.328, 4.758, -14.631], [2.19, 4.321, -13.852], [-0.128, 2.35, -13.258], [-4.019, 10.732, -13.256], [0.022, 6.466, -13.173], [-4.116, 2.402, -13.046], [-4.201, 6.484, -12.89], [2.079, 8.549, -12.69], [-2.002, 4.47, -12.098], [-6.239, 4.384, -12.111], [-2.093, 8.523, -12.028], [2.143, 5.061, -11.02], [-2.025, 6.519, -10.192], [-6.275, 6.462, -10.266], [-2.138, 10.401, -10.201], [-2.03, 3.029, -9.975], [2.08, 8.008, -9.88], [0.117, 6.224, -8.703], [-4.261, 10.388, -8.684], [-4.125, 2.061, -8.677], [-0.007, 2.004, -8.622], [-4.169, 6.206, -8.671], [-4.13, 4.152, -7.267], [-4.173, 8.302, -7.307], [0.032, -0.096, -7.199], [0.019, 4.168, -7.265], [-0.036, 8.224, -7.227], [-6.197, 4.156, -5.911], [-6.224, 8.311, -5.924], [2.07, 8.31, -5.916], [-2.061, 4.155, -5.924], [-2.111, 8.32, -5.925], [-2.078, 10.389, -4.298], [-6.233, 6.233, -4.298], [2.078, 6.233, -4.298], [-2.078, 2.078, -4.298], [-2.078, 6.233, -4.298], [-4.156, 2.078, -2.695], [-4.156, 6.233, -2.695], [-4.156, 10.389, -2.695], [0.0, 2.078, -2.695], [0.0, 6.233, -2.695], [-4.156, 4.156, -1.348], [-4.156, 8.311, -1.348], [0.0, 0.0, -1.348], [0.0, 4.156, -1.348], [0.0, 8.311, -1.348], [-6.233, 4.156, 0.0], [-6.233, 8.311, 0.0], [2.078, 8.311, 0.0], [-2.078, 4.156, 0.0], [-2.078, 8.311, 0.0], [-2.078, 10.389, 1.603], [-6.233, 6.233, 1.603], [2.078, 6.233, 1.603], [-2.078, 2.078, 1.603], [-2.078, 6.233, 1.603], [-4.156, 2.078, 3.206], [-4.156, 6.233, 3.206], [-4.156, 10.389, 3.206], [0.0, 2.078, 3.206], [0.0, 6.233, 3.206], [-4.156, 4.156, 4.554], [-4.156, 8.311, 4.554], [0.0, 0.0, 4.554], [0.0, 4.156, 4.554], [0.0, 8.311, 4.554], [-6.229, 4.125, 5.948], [-6.235, 8.295, 5.908], [2.075, 8.247, 5.895], [-2.074, 4.223, 5.921], [-2.082, 8.328, 5.884], [-2.06, 2.07, 7.373], [-6.219, 6.23, 7.512], [-2.127, 6.328, 7.538], [-2.128, 10.329, 7.552], [2.134, 6.181, 7.544], [-0.04, 1.947, 9.03], [-4.103, 2.094, 9.056], [-0.026, 6.244, 9.146], [-4.185, 6.338, 9.182], [-4.149, 10.307, 9.254], [0.896, 8.367, 10.06], [-0.213, 3.967, 10.37], [-4.17, 4.204, 10.391], [-8.184, 4.114, 10.554], [-4.513, 8.311, 10.738], [-2.229, 4.204, 11.851], [-6.058, 4.052, 11.879], [1.619, 3.981, 11.907], [2.246, 8.261, 12.051], [-0.33, 6.492, 12.292], [-2.65, 8.434, 12.577], [-0.114, 10.215, 13.07], [-4.216, 5.852, 13.442], [-0.566, 3.211, 13.869], [-5.293, 9.356, 13.928], [-7.846, 4.202, 14.018], [0.094, 7.627, 15.009], [-2.389, 8.093, 15.014], [1.841, 9.377, 15.342], [-6.435, 6.474, 15.445], [-3.019, 3.258, 15.925], [-3.128, 10.216, 15.978], [1.128, 4.45, 16.107], [-1.47, 5.658, 16.933], [-5.666, 4.211, 17.105], [2.484, 6.982, 17.119], [-0.453, 9.278, 17.32], [-0.434, 2.203, 17.338], [-4.541, 7.779, 17.25], [1.075, 4.614, 18.514], [-3.098, 10.152, 18.43], [-3.045, 3.273, 18.398], [0.328, 6.814, 19.24], [-7.974, 4.031, 19.182], [-3.746, 5.444, 19.154], [-6.403, 6.384, 20.3], [-2.286, 7.789, 20.326], [1.87, 9.157, 20.345], [-5.298, 3.058, 20.468], [-1.153, 4.414, 20.486], [-5.331, 9.958, 20.531], [0.34, 6.769, 21.687], [-3.8, 12.307, 21.608], [-3.738, 5.384, 21.588], [-0.394, 8.988, 22.387], [-0.368, 2.031, 22.366], [-4.473, 7.556, 22.356], [1.139, 4.342, 23.586], [-3.046, 10.008, 23.468], [-2.895, 3.082, 23.525]]}, "structure_relaxed_in_r2scan": {"lattice_angstrom": [[4.156, 8.311, 0.0], [-8.311, 4.156, 0.0], [-2.951, 3.396, 40.329]], "species": ["Ca", "Ca", "Ca", "Si", "Si", "Si", "Si", "Si", "Si", "As", "Ca", "Ca", "Ca", "Ca", "Ca", "As", "As", "As", "As", "In", "In", "In", "In", "In", "Ca", "As", "As", "As", "As", "As", "Al", "Al", "Al", "Al", "Al", "As", "As", "As", "As", "As", "In", "In", "In", "In", "In", "As", "As", "As", "As", "As", "Al", "Al", "Al", "Al", "Al", "As", "As", "As", "As", "As", "In", "In", "In", "In", "In", "As", "As", "As", "As", "As", "Al", "Al", "Al", "Al", "Al", "As", "As", "As", "As", "As", "In", "In", "In", "In", "In", "As", "As", "As", "As", "As", "Al", "Al", "Al", "Al", "Al", "As", "As", "As", "As", "Ca", "As", "Ca", "Ca", "Ca", "Ca", "Ca", "As", "Si", "Si", "Si", "Si", "Si", "Si", "Ca", "Ca", "Ca", "Ca", "Ca", "Ca", "Si", "Si", "Si", "Si", "Si", "Si", "Ca", "Ca", "Ca", "Ca", "Ca", "Ca", "Si", "Si", "Si", "Si", "Si", "Si", "Ca", "Ca", "Ca"], "cartesian_positions_angstrom": [[-3.08, 1.86, -16.742], [-3.127, 8.654, -16.517], [1.111, 3.212, -16.494], [-1.574, 4.115, -15.568], [-5.771, 2.68, -15.561], [2.578, 5.899, -15.56], [-2.223, 6.271, -15.006], [1.867, 8.063, -15.004], [-6.341, 4.757, -14.618], [2.198, 4.285, -13.916], [-0.15, 2.36, -13.293], [-4.029, 10.758, -13.282], [0.033, 6.481, -13.156], [-4.122, 2.434, -13.099], [-4.214, 6.451, -12.92], [2.046, 8.622, -12.694], [-1.996, 4.488, -12.082], [-6.25, 4.362, -12.086], [-2.155, 8.534, -11.999], [2.26, 5.028, -11.103], [-2.03, 6.515, -10.204], [-6.287, 6.466, -10.274], [-2.18, 10.431, -10.204], [-2.03, 2.972, -10.005], [2.139, 7.93, -9.94], [0.116, 6.239, -8.687], [-4.252, 10.396, -8.591], [-4.145, 2.055, -8.659], [-0.006, 1.992, -8.586], [-4.168, 6.213, -8.645], [-4.118, 4.153, -7.272], [-4.169, 8.305, -7.284], [0.038, -0.089, -7.162], [0.013, 4.186, -7.281], [-0.04, 8.23, -7.231], [-6.179, 4.164, -5.889], [-6.236, 8.31, -5.91], [2.063, 8.313, -5.892], [-2.053, 4.153, -5.907], [-2.108, 8.316, -5.901], [-2.078, 10.389, -4.298], [-6.233, 6.233, -4.298], [2.078, 6.233, -4.298], [-2.078, 2.078, -4.298], [-2.078, 6.233, -4.298], [-4.156, 2.078, -2.695], [-4.156, 6.233, -2.695], [-4.156, 10.389, -2.695], [0.0, 2.078, -2.695], [0.0, 6.233, -2.695], [-4.156, 4.156, -1.348], [-4.156, 8.311, -1.348], [0.0, 0.0, -1.348], [0.0, 4.156, -1.348], [0.0, 8.311, -1.348], [-6.233, 4.156, 0.0], [-6.233, 8.311, 0.0], [2.078, 8.311, 0.0], [-2.078, 4.156, 0.0], [-2.078, 8.311, 0.0], [-2.078, 10.389, 1.603], [-6.233, 6.233, 1.603], [2.078, 6.233, 1.603], [-2.078, 2.078, 1.603], [-2.078, 6.233, 1.603], [-4.156, 2.078, 3.206], [-4.156, 6.233, 3.206], [-4.156, 10.389, 3.206], [0.0, 2.078, 3.206], [0.0, 6.233, 3.206], [-4.156, 4.156, 4.554], [-4.156, 8.311, 4.554], [0.0, 0.0, 4.554], [0.0, 4.156, 4.554], [0.0, 8.311, 4.554], [-6.229, 4.125, 5.935], [-6.234, 8.305, 5.9], [2.074, 8.248, 5.888], [-2.076, 4.229, 5.912], [-2.082, 8.322, 5.875], [-2.068, 2.076, 7.382], [-6.214, 6.235, 7.514], [-2.132, 6.328, 7.556], [-2.117, 10.326, 7.554], [2.14, 6.185, 7.562], [-0.035, 1.946, 9.013], [-4.109, 2.1, 9.056], [-0.028, 6.248, 9.135], [-4.196, 6.347, 9.18], [-4.136, 10.309, 9.24], [0.943, 8.367, 10.012], [-0.217, 3.964, 10.363], [-4.178, 4.214, 10.402], [-8.188, 4.117, 10.544], [-4.515, 8.319, 10.76], [-2.215, 4.212, 11.82], [-6.07, 4.042, 11.872], [1.609, 4.001, 11.879], [2.251, 8.279, 12.015], [-0.306, 6.503, 12.294], [-2.669, 8.395, 12.546], [-0.193, 10.202, 13.18], [-4.165, 5.805, 13.512], [-0.573, 3.228, 13.894], [-5.299, 9.31, 13.946], [-7.864, 4.211, 14.04], [0.071, 7.654, 15.0], [-2.4, 8.106, 15.001], [1.881, 9.369, 15.357], [-6.427, 6.465, 15.424], [-3.01, 3.247, 15.907], [-3.132, 10.216, 15.962], [1.132, 4.448, 16.103], [-1.466, 5.644, 16.899], [-5.65, 4.201, 17.084], [2.479, 6.978, 17.101], [-0.433, 9.256, 17.303], [-0.425, 2.193, 17.325], [-4.539, 7.758, 17.224], [1.068, 4.606, 18.503], [-3.105, 10.144, 18.41], [-3.047, 3.276, 18.382], [0.33, 6.808, 19.23], [-7.964, 4.015, 19.172], [-3.752, 5.439, 19.142], [-6.407, 6.387, 20.286], [-2.286, 7.797, 20.313], [1.866, 9.156, 20.332], [-5.302, 3.067, 20.454], [-1.156, 4.422, 20.482], [-5.339, 9.964, 20.528], [0.348, 6.78, 21.678], [-3.807, 12.322, 21.6], [-3.754, 5.408, 21.568], [-0.401, 8.997, 22.38], [-0.374, 2.047, 22.357], [-4.481, 7.567, 22.362], [1.16, 4.35, 23.608], [-3.032, 10.016, 23.47], [-2.912, 3.093, 23.518]]}}], "notes_on_the_results": {"notes": ["in cells 1, 2 and 3 the two interfaces together are rich in the semiconductor's anions, as the search could choose among a face's endings and add atoms; a real contact with fewer to draw on could have another barrier", "at electron barriers under 0.08 eV the Fermi level is inside r²SCAN's own conduction band, whose electrons may hold the barrier up", "in all of its cells the two crystals have mixed, so the interface isn't abrupt: the barrier there is that of the mixed layer found, and not of the contact's own crystal and face, and the interface energy includes the heat of that reaction, as far as this thin cell and short search let it go", "the search could add or remove atoms at the chemical potentials given, as if from a reservoir, and the interface energy includes what that gained; had the two crystals been their only source, with pure elements left over or the alloy's proportions shifted, the same cells would give 0.29 J/m², or less if those elements reacted in turn", "along (001) this ordered alloy is a stack of pure planes, and the search tried only three of each face's four endings, so which parent compound's layer meets the contact, and a surplus of up to a plane, may come from that limit or from only a slight preference"]}, "run_times": ["structure search with the learned potential PET-MAD, 4 runs (106 to 140 atoms): 331 to 752 s each on 16 vCPUs (AMD EPYC, Intel Xeon).", "r²SCAN relaxation in our DFT code, 3 runs (106 to 140 atoms): 108 to 158 s each on 16 vCPUs (AMD EPYC).", "r²SCAN single point in our DFT code (112 atoms): 268 s on 16 vCPUs (AMD EPYC).", "r²SCAN single point in our DFT code (106 atoms): 96 s on 16 vCPUs (AMD EPYC).", "r²SCAN single point in our DFT code (140 atoms): 112 s on 60 vCPUs (AMD EPYC)."]}